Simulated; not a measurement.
{"formula": "Tl3CeBi2S6", "space_group": "C2/m", "property": "a calculation that gave no result", "of": {"calculation": "a fit to the energies of spin orders", "settings": {"transition": "Curie"}}, "method": {"name": "a fit to the energies of spin orders, for the crystal as relaxed in r²SCAN+rVV10", "program": "The DFT code for the ground state"}, "notes": ["The remaining notes are on the crystal's structure and ground state.", "r²SCAN leaves the 4f electron of trivalent Ce at the Fermi level, which can make an insulator a metal. A partly filled 4f shell has several states in r²SCAN, and a calculation can end in one that is up to 0.1 eV per atom above the lowest.", "Beside the open 4f shell of trivalent Ce, Eu or Yb, the gap in r²SCAN+rVV10 usually opens at the 4f levels, and was 4 to 8 times too narrow in our tests on five oxides.", "With spin–orbit coupling a gap in r²SCAN+rVV10 is usually too narrow, so it needn't be nearer the real one than the gap without.", "r²SCAN+rVV10 can choose the wrong magnetic order, or give one to a crystal that really has none."], "caution": "Some of these results are doubtful; see the notes after them.", "structure": {"cell": {"a": 7.154, "b": 12.386, "c": 7.745, "beta": 107.92}, "sites": [["Tl", "2a", 0, 0, 0], ["Tl", "4g", 0, 0.3339, 0], ["Ce", "2d", 0, 0.5, 0.5], ["Bi", "4h", 0, 0.1664, 0.5], ["S", "4i", 0.2334, 0, 0.7086], ["S", "8j", 0.2384, 0.3322, 0.711]], "relaxed_in": "r²SCAN+rVV10", "starting_structure": "a calculated one from the Alexandria database"}, "ground_state": {"method": "r²SCAN+rVV10", "program": "dft", "energy_above_hull_meV_per_atom": 0, "magnetic_order": "ferromagnetic", "kind_of_order_is_decided_in_this_method": false}, "notes_on_the_results": {"notes": ["Those differ slightly, which adds to the error of any difference between the runs, and can by itself fail a check.", "The calculation in r²SCAN+rVV10 gave no ordering temperature. The couplings were to be fitted to the energies of collinear orders. 10 runs were made, in cells of up to 24 atoms, of which 3 are left out, for moments that changed their sizes or directions. The k-meshes have 32 points. That leaves too few to fix the couplings, so there are no values. Spins that turn over or change size with their order don't follow a Heisenberg model.", "The remaining notes are on the crystal's structure and ground state.", "The magnetic order is undecided, since the lowest states are too close to rank with confidence. The spins lie 7.2 Å or more apart and hardly couple, so they would be paramagnetic at all but the lowest temperatures."]}, "run_times": {"this_calculation": ["r²SCAN+rVV10 single point, 6 runs (24 atoms, spin-polarised): from 2.2 min (30 k-points) to 12 min (32 k-points) on 16 vCPUs (Intel Xeon), summing to 36 min.", "r²SCAN+rVV10 single point, 4 runs (24 atoms, 32 k-points, spin-polarised): 31 to 42 s each on 16 vCPUs (Intel Xeon), summing to 2.5 min.", "Together these used 10 vCPU-hours."]}}